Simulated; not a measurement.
{"formula": "AgCrF4", "space_group": "P2_1/c", "property": "surface energy and band edges", "of": {"face": "(0 0 1)", "termination": "F, with F at 0.62 Å and AgCr at 1.06 Å beneath it as cut"}, "method": {"name": "r²SCAN+U (U = 1 eV on Cr) on a slab, with HSE06 for the band edges that are marked so", "program": "dft", "known_error": "Magnets with a gap are untested, and on ten faces of other crystals ionisation energies were on average 0.8 eV too low in r²SCAN and 0.4 eV off in HSE06, and up to 1.7 and 1.1 too low. No slab in those tests had a U."}, "notes": ["The slab was started in the crystal's magnetic order, and no other was tried at the face.", "The band edges are the crystal's own, and leave out the face's states in the gap.", "The moments are sizes, for each element's outermost atoms, however deep those lie. Each is within a sphere whose radius is about 0.4 of its atom's shortest bond, so a change in that bond at the face changes the value by that alone.", "The cut breaks 6.8 Ag–F (2.43 Å) and 6.8 Cr–F (1.93 Å) bonds per nm², for the two new faces together.", "With a U, the d or f electrons at a face may have several states, and no other was sought.", "The slab is bare and stoichiometric. A learned potential (PET-OMat) chose its cut and starting positions, from which r²SCAN+U relaxed it, with its middle held. A reconstruction may have been missed.", "The remaining notes are on the crystal's structure and ground state.", "In our tests on five chlorides and bromides, the gap in r²SCAN with a U was up to 1.5 eV too narrow. We have tested no fluoride, whose gap may be several eV too narrow.", "r²SCAN+U can choose the wrong magnetic order, or give one to a crystal that really has none."], "caution": "The crystal's structure or ground state is in some doubt; see the notes after the results.", "values": {"surface_energy_J_per_m2": 0.82, "ionisation_energy_eV": 6.33, "electron_affinity_eV": 4.44, "ionisation_energy_hse06_eV": 7.38, "electron_affinity_hse06_eV": 3.88, "gap_at_face_eV": 1.69, "empty_surface_states_below_conduction_bottom_eV": 0.2, "tensile_surface_stress_averaged_over_directions_N_per_m": 0.6, "outer_atoms_move_out_from_slab_middle_A": {"F": -0.08}, "moment_within_spheres_of_topmost_atoms_μB": {"Cr": 2.31}, "their_moment_within_spheres_in_the_crystal_μB": {"Cr": 2.39}}, "structure": {"cell": {"a": 5.975, "b": 4.957, "c": 5.253, "beta": 97.3}, "sites": [["Ag", "2a", 0, 0, 0], ["Cr", "2d", 0.5, 0, 0.5], ["F", "4e", 0.2014, 0.1201, 0.4154], ["F", "4e", 0.4104, 0.8167, 0.7958]], "relaxed_in": "r²SCAN+U (U = 1 eV on Cr)", "starting_structure": "a calculated one, made by putting other elements into a structure from the Materials Project or the Crystallography Open Database and relaxing it with the learned potential PET-OMat", "slab": {"atoms": 48, "thickness_A": 20.8, "surface_cell": {"a": 4.96, "b": 5.97, "gamma": 90.0}}}, "ground_state": {"method": "r²SCAN+U", "program": "dft", "energy_above_hull_meV_per_atom": 13, "magnetic_order": "ferromagnetic", "kind_of_order_is_decided_in_this_method": false}, "notes_on_the_results": {"notes": ["The remaining notes are on the crystal's structure and ground state.", "The crystal's relaxation moved far from the starting structure.", "The magnetic order is undecided, since the lowest states are too close to rank with confidence.", "The gap depends on the order: in r²SCAN+U and on the same k-points, another state, with opposed spins and no net moment, has a gap that is 0.44 eV wider."]}, "run_times": {"this_property": ["The learned potential PET-OMat, first guess at the structure, which DFT may not use (12 atoms): 16 s on 4 vCPUs (AMD EPYC).", "The learned potential PET-OMat, screening and relaxations of candidate slabs, 3 runs (at most 96 atoms): from 72 s (1 face) to 11 min (15 faces) on 16 vCPUs (AMD EPYC), summing to 14 min.", "r²SCAN+U relaxation in a fixed cell, 6 runs (spin-polarised, cell with vacuum): from 61 s (24 atoms, 16 k-points, 7 steps) to 2.8 min (48 atoms, 12 k-points, 7 steps) on 16 vCPUs (Intel Xeon), summing to 11 min.", "r²SCAN+U single point, 7 runs (spin-polarised, cell with vacuum): from 18 s (36 atoms, 20 k-points) to 79 s (60 atoms, 15 k-points) on 16 vCPUs, summing to 5.5 min.", "r²SCAN+U single point, 3 runs (spin-polarised): from 18 s (12 atoms, 100 k-points) to 69 s (36 atoms, 6 k-points, cell with vacuum) on 4 vCPUs (Intel Xeon), summing to 2.2 min.", "r²SCAN+U single point, 2 runs (12 atoms, spin-polarised): 17 s (100 k-points) and 17 s (90 k-points) on 4 vCPUs (Intel Xeon).", "r²SCAN+U single point with band energies, 3 runs (spin-polarised, cell with vacuum): from 95 s (36 atoms, 20 k-points, bands at 28 k-points) to 4.8 min (60 atoms, 15 k-points, bands at 22 k-points) on 16 vCPUs (Intel Xeon), summing to 8.2 min.", "r²SCAN+U single point with band energies (12 atoms, 54 k-points, bands at 1 k-point, spin-polarised): 14 s on 4 vCPUs (Intel Xeon).", "HSE06 single point with band energies (12 atoms, 54 k-points, bands at 2 k-points, spin-polarised): 14 s on 16 vCPUs (AMD EPYC).", "HSE06 single point, 3 runs (spin-polarised, cell with vacuum): from 69 s (24 atoms, 9 k-points) to 4.0 min (36 atoms, 9 k-points) on 16 vCPUs (Intel Xeon), summing to 7.4 min.", "Together these used 12 vCPU-hours.", "These runs were for 3 cuts of its faces together."]}}